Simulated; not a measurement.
{"material": "amorphous Ti₂Y₂O₇ on Ge₇Sn", "family": "amorphous insulators on silicon, germanium and other cubic channels", "design": {"channel": "Ge7Sn", "host": "Y", "guest": "Ti", "share": 0.5, "nitrogen": 0}, "what": "one periodic stack of amorphous Ti₂Y₂O₇ and Ge₇Sn(001), with two interfaces", "formula": "Sn12Ti24Y24Ge76O100", "method": "A stack is periodic, with two abrupt interfaces on Ge₇Sn(001), and has no native oxide, interlayer, hydrogen or fixed charge. The insulator has just enough extra anions to take the electrons of the faces' cut bonds. The channel is an unstrained, ordered cell of eight atoms, and not a random alloy. The insulator was melted and quenched between the faces by the learned potential PET-MAD, with every mass set to 25 u, under restraints that keep the channel whole, its back bonds free of anions, the anions apart and the film unpolarised. Then r²SCAN relaxed it for up to about eight steps at one k-point, with the channel's inner planes held, and lined up the two sides by the potentials at their atoms. The insulator's edges are medians over 6 cells of the glass alone, which PET-MAD quenched and r²SCAN relaxed. They are from PBE0 with 1/ε∞ of exact exchange, in one snapshot of PET-MAD's zero-point and 300 K vibrations. The channel's edges are HSE06's at r²SCAN's lattice, with the valence edge raised as spin–orbit coupling raises r²SCAN's. The code is our DFT code, but for the channel's lattice and spin–orbit shift and the glass's ε∞, which are VASP's.", "check_against_measurements": {"summary": "This method failed its check, against internal photoemission from one group on 12 channels and photoemission from seven groups on silicon. Between channels, a change in the insulator's conduction edge over the channel's valence edge was 0.68 eV off (root mean square), where 0.5 was allowed and predicting no change gives 0.70. A change of insulator was 0.69 eV off for electrons, against 0.64, and 0.87 for holes, against 0.92. Without silica, both were about twice as far off as predicting no change. Against internal photoemission, the conduction edges of insulators other than silica lay 0.5 eV too low on silicon, on average, and 0.5 eV too high on germanium. Barriers for holes were 0.7 eV too high on average, and Al₂O₃'s and HfO₂'s on silicon 0.9 to 2.3 eV too high. Nine of the alloy channels weren't compared, SiGe among them. The channel's gap, which the barrier for electrons subtracts, is unchecked, as are the density, the permittivity and the bonds.", "properties": {}}, "caveats": ["The potential feels no long-range field, and it sets where the ions near the interface end up, and so the interface's dipole. Melting eight pairs again in r²SCAN moved their mean barriers by up to 0.7 eV, and the standard errors leave that out.", "A stack has a gap if r²SCAN gives it over 0.3 eV at its one k-point. The others are averaged in, and the mean is unsound if they are the majority.", "By our own rule, a cell is partly crystallised if its cations' strongest Bragg peak is over half a perfect crystal's. Glassy ones have 0.15 to 0.4 of it, and some lie between.", "The hybrid's gaps of these glasses can miss those of real films by about 2 eV either way. Silica's is 9.9 eV against a measured 8.9 (Afanas'ev and Stesmans, 2000)."], "caution": "Some of these results are doubtful; see the notes after them.", "this_stack": {"electron_barrier_ev": 2.522, "hole_barrier_ev": 2.68, "r2scan_gap_at_one_k_point_ev": 0.448}, "mean_of_all_stacks": {"electron_barrier_ev": 2.305, "hole_barrier_ev": 2.897, "percent_with_a_gap": 90.0}, "partly_crystallised": false, "strongest_bragg_peak_of_the_cations": 0.193, "mean_atom_of_the_channel_faces": {"bonds_to_insulator_anions": 2.0, "bonds_to_insulator_cations": 0.062, "bonds_along_the_face": 0.0, "share_with_under_four_bonds": 0.0}, "largest_force_left_ev_angstrom": 0.112, "quench_ps": 14.4, "structure_from_learned_potential": {"lattice_angstrom": [[11.592, 0.0, 0.0], [0.0, 11.592, 0.0], [0.0, 0.0, 32.262]], "sites_fractional": [["Ge", 0.9565, 0.9649, 0.4666], ["Ge", 0.2659, 0.2947, 0.453], ["Ge", 0.0498, 0.5242, 0.4619], ["Ge", 0.2375, 0.7449, 0.4594], ["Ge", 0.5323, 0.029, 0.4583], ["Ge", 0.7209, 0.2427, 0.4493], ["Ge", 0.5592, 0.5518, 0.4513], ["Ge", 0.7595, 0.7643, 0.4454], ["Ge", 0.1271, 0.3884, 0.4067], ["Sn", 0.3725, 0.1273, 0.4116], ["Ge", 0.114, 0.8752, 0.4144], ["Sn", 0.381, 0.6347, 0.4095], ["Ge", 0.622, 0.3835, 0.4047], ["Sn", 0.8805, 0.1218, 0.4113], ["Ge", 0.6268, 0.8878, 0.4061], ["Sn", 0.8909, 0.6153, 0.409], ["Ge", 0.0047, 0.257, 0.3627], ["Ge", 0.2418, 0.9946, 0.3647], ["Ge", 0.008, 0.7549, 0.3616], ["Ge", 0.2532, 0.5029, 0.3604], ["Ge", 0.4986, 0.2548, 0.3609], ["Ge", 0.7519, 0.0031, 0.36], ["Ge", 0.5056, 0.7615, 0.3605], ["Ge", 0.752, 0.4964, 0.3602], ["Ge", 0.125, 0.125, 0.3159], ["Ge", 0.375, 0.375, 0.3159], ["Ge", 0.125, 0.625, 0.3159], ["Ge", 0.375, 0.875, 0.3159], ["Ge", 0.625, 0.125, 0.3159], ["Ge", 0.875, 0.375, 0.3159], ["Ge", 0.625, 0.625, 0.3159], ["Ge", 0.875, 0.875, 0.3159], ["Ge", 0.0041, 0.9959, 0.2725], ["Ge", 0.2459, 0.2541, 0.2725], ["Ge", 0.0041, 0.4959, 0.2725], ["Ge", 0.2459, 0.7541, 0.2725], ["Ge", 0.5041, 0.9959, 0.2725], ["Ge", 0.7459, 0.2541, 0.2725], ["Ge", 0.5041, 0.4959, 0.2725], ["Ge", 0.7459, 0.7541, 0.2725], ["Ge", 0.125, 0.375, 0.2261], ["Sn", 0.375, 0.125, 0.2261], ["Ge", 0.125, 0.875, 0.2261], ["Sn", 0.375, 0.625, 0.2261], ["Ge", 0.625, 0.375, 0.2261], ["Sn", 0.875, 0.125, 0.2261], ["Ge", 0.625, 0.875, 0.2261], ["Sn", 0.875, 0.625, 0.2261], ["Ge", 0.0041, 0.2541, 0.1797], ["Ge", 0.2459, 0.9959, 0.1797], ["Ge", 0.0041, 0.7541, 0.1797], ["Ge", 0.2459, 0.4959, 0.1797], ["Ge", 0.5041, 0.2541, 0.1797], ["Ge", 0.7459, 0.9959, 0.1797], ["Ge", 0.5041, 0.7541, 0.1797], ["Ge", 0.7459, 0.4959, 0.1797], ["Ge", 0.125, 0.125, 0.1362], ["Ge", 0.375, 0.375, 0.1362], ["Ge", 0.125, 0.625, 0.1362], ["Ge", 0.375, 0.875, 0.1362], ["Ge", 0.625, 0.125, 0.1362], ["Ge", 0.875, 0.375, 0.1362], ["Ge", 0.625, 0.625, 0.1362], ["Ge", 0.875, 0.875, 0.1362], ["Ge", 0.0091, 0.9943, 0.0894], ["Ge", 0.241, 0.2619, 0.0893], ["Ge", 0.9976, 0.5045, 0.0906], ["Ge", 0.2525, 0.7472, 0.0936], ["Ge", 0.4957, 0.0087, 0.0943], ["Ge", 0.7581, 0.247, 0.0908], ["Ge", 0.5101, 0.4899, 0.0907], ["Ge", 0.7441, 0.759, 0.0913], ["Ge", 0.1217, 0.3908, 0.0424], ["Sn", 0.378, 0.1375, 0.0429], ["Ge", 0.1412, 0.87, 0.0466], ["Sn", 0.3811, 0.6222, 0.0452], ["Ge", 0.6434, 0.3746, 0.0453], ["Sn", 0.8919, 0.1286, 0.0388], ["Ge", 0.6225, 0.8943, 0.0513], ["Sn", 0.8721, 0.6365, 0.0411], ["Ge", 0.9923, 0.2911, 0.9911], ["Ge", 0.2855, 0.9682, 0.0011], ["Ge", 0.0337, 0.7441, 0.9981], ["Ge", 0.2314, 0.527, 0.9939], ["Ge", 0.5425, 0.2392, 0.9985], ["Ge", 0.729, 0.0149, 0.9997], ["Ge", 0.4977, 0.7805, 0.0073], ["Ge", 0.7673, 0.4838, 0.9934], ["O", 0.0713, 0.2693, 0.9454], ["O", 0.8399, 0.7612, 0.652], ["Ti", 0.442, 0.9185, 0.7469], ["Y", 0.7531, 0.8825, 0.6049], ["Ti", 0.4156, 0.857, 0.5425], ["O", 0.589, 0.1875, 0.6804], ["O", 0.4736, 0.2605, 0.7582], ["Ti", 0.5597, 0.6073, 0.6476], ["O", 0.4883, 0.5758, 0.8838], ["Ti", 0.1799, 0.9798, 0.7172], ["O", 0.5492, 0.8353, 0.8765], ["O", 0.3906, 0.6532, 0.6551], ["O", 0.3326, 0.0591, 0.7494], ["Y", 0.6403, 0.6219, 0.5456], ["O", 0.4927, 0.6324, 0.8025], ["O", 0.7687, 0.9329, 0.9569], ["O", 0.7722, 0.2212, 0.91], ["O", 0.2062, 0.928, 0.651], ["Ti", 0.7677, 0.5306, 0.7025], ["O", 0.3344, 0.745, 0.5827], ["Ti", 0.6207, 0.1848, 0.9084], ["O", 0.2741, 0.4876, 0.9433], ["Ti", 0.4486, 0.1394, 0.7141], ["O", 0.8921, 0.2678, 0.5594], ["Ti", 0.515, 0.986, 0.8631], ["O", 0.8785, 0.3861, 0.9735], ["O", 0.8075, 0.7572, 0.8935], ["O", 0.7117, 0.517, 0.9442], ["O", 0.1528, 0.1286, 0.695], ["O", 0.193, 0.1125, 0.8696], ["Y", 0.7446, 0.0763, 0.7422], ["Y", 0.2537, 0.4718, 0.8002], ["O", 0.4462, 0.8996, 0.8037], ["O", 0.2253, 0.8346, 0.8226], ["O", 0.9149, 0.9877, 0.8862], ["O", 0.5065, 0.5734, 0.5918], ["O", 0.1462, 0.6323, 0.4811], ["O", 0.6798, 0.0525, 0.5886], ["Ti", 0.1371, 0.2518, 0.8933], ["O", 0.3211, 0.483, 0.5543], ["Ti", 0.8528, 0.6384, 0.6173], ["O", 0.5076, 0.8086, 0.7162], ["O", 0.7791, 0.3441, 0.4849], ["O", 0.6387, 0.1277, 0.9774], ["Y", 0.2708, 0.1166, 0.6367], ["O", 0.1143, 0.001, 0.7705], ["O", 0.3757, 0.4061, 0.454], ["Ti", 0.5028, 0.29, 0.6422], ["O", 0.6404, 0.2709, 0.6109], ["O", 0.8964, 0.5174, 0.6659], ["Y", 0.0411, 0.8252, 0.6466], ["O", 0.4821, 0.081, 0.913], ["O", 0.4794, 0.9933, 0.5083], ["O", 0.5594, 0.03, 0.7426], ["Y", 0.1613, 0.3705, 0.5687], ["Ti", 0.004, 0.3858, 0.8297], ["O", 0.6224, 0.4173, 0.7905], ["O", 0.0439, 0.7118, 0.8704], ["O", 0.8168, 0.661, 0.7296], ["O", 0.0008, 0.2423, 0.8633], ["O", 0.6124, 0.6004, 0.7045], ["Y", 0.3961, 0.7491, 0.8453], ["O", 0.0187, 0.5409, 0.8104], ["O", 0.7057, 0.5588, 0.8554], ["O", 0.7848, 0.7159, 0.574], ["O", 0.0085, 0.6484, 0.6123], ["O", 0.7989, 0.484, 0.5618], ["Ti", 0.13, 0.7181, 0.8206], ["O", 0.4136, 0.0209, 0.6763], ["O", 0.8899, 0.0375, 0.7922], ["Ti", 0.9605, 0.916, 0.7648], ["O", 0.4114, 0.9671, 0.5859], ["O", 0.7115, 0.5454, 0.6364], ["Y", 0.782, 0.4049, 0.8929], ["Y", 0.9813, 0.1008, 0.5755], ["O", 0.9359, 0.9424, 0.6063], ["Ti", 0.3165, 0.0816, 0.9091], ["Ti", 0.7748, 0.3451, 0.7657], ["Y", 0.2688, 0.0214, 0.8139], ["O", 0.3517, 0.9541, 0.8743], ["O", 0.2173, 0.5097, 0.6223], ["O", 0.9937, 0.0274, 0.5132], ["Ti", 0.074, 0.5161, 0.6488], ["O", 0.8642, 0.231, 0.7397], ["O", 0.8444, 0.1875, 0.6422], ["Y", 0.6357, 0.6819, 0.9097], ["O", 0.1619, 0.3945, 0.8665], ["Ti", 0.8728, 0.3882, 0.5265], ["Y", 0.4122, 0.3957, 0.903], ["Y", 0.8444, 0.1276, 0.8495], ["Y", 0.8808, 0.6481, 0.8433], ["O", 0.8444, 0.8577, 0.4786], ["Ti", 0.4029, 0.4022, 0.5127], ["O", 0.3753, 0.2468, 0.6813], ["O", 0.5289, 0.3016, 0.949], ["O", 0.946, 0.491, 0.883], ["O", 0.5881, 0.308, 0.8726], ["O", 0.0191, 0.4467, 0.5096], ["Y", 0.0491, 0.2696, 0.7255], ["O", 0.2902, 0.8534, 0.7256], ["O", 0.1025, 0.3359, 0.7868], ["O", 0.6988, 0.3862, 0.7141], ["O", 0.0162, 0.4058, 0.612], ["O", 0.8706, 0.4617, 0.7498], ["O", 0.5968, 0.7635, 0.6391], ["Y", 0.4033, 0.854, 0.6448], ["O", 0.1433, 0.1883, 0.5915], ["O", 0.3012, 0.2444, 0.9142], ["Ti", 0.7027, 0.1256, 0.6401], ["O", 0.9962, 0.8275, 0.9554], ["O", 0.6862, 0.2, 0.794], ["Y", 0.8209, 0.3658, 0.6195], ["O", 0.3129, 0.8121, 0.4997], ["O", 0.8478, 0.3497, 0.8231], ["O", 0.4553, 0.1284, 0.8292], ["O", 0.67, 0.6577, 0.4738], ["O", 0.6569, 0.0666, 0.8685], ["O", 0.12, 0.6288, 0.9735], ["O", 0.0863, 0.4374, 0.6999], ["O", 0.5222, 0.5174, 0.5034], ["O", 0.8162, 0.9005, 0.7402], ["Y", 0.0028, 0.5995, 0.7404], ["O", 0.2434, 0.6164, 0.8498], ["Y", 0.6965, 0.7973, 0.7028], ["Ti", 0.3464, 0.5957, 0.598], ["O", 0.5011, 0.4387, 0.6594], ["O", 0.3897, 0.8675, 0.9825], ["Y", 0.5104, 0.435, 0.7296], ["O", 0.6361, 0.136, 0.4774], ["O", 0.9811, 0.7719, 0.7918], ["O", 0.422, 0.4038, 0.8312], ["O", 0.7167, 0.9849, 0.6679], ["O", 0.2387, 0.0276, 0.954], ["Ti", 0.5532, 0.5197, 0.8309], ["Ti", 0.5376, 0.2518, 0.8099], ["O", 0.3442, 0.5026, 0.7431], ["O", 0.2468, 0.3075, 0.5078], ["O", 0.0356, 0.8998, 0.7104], ["O", 0.4903, 0.2878, 0.525], ["Ti", 0.8789, 0.878, 0.9201], ["O", 0.177, 0.6408, 0.7707], ["O", 0.5852, 0.7185, 0.9711], ["Y", 0.1198, 0.5618, 0.9012], ["Y", 0.2837, 0.662, 0.7145], ["Y", 0.5251, 0.1283, 0.5577], ["O", 0.5498, 0.7884, 0.5449], ["O", 0.1094, 0.6624, 0.6851], ["O", 0.4112, 0.2181, 0.603]]}, "structure_after_r2scan": {"lattice_angstrom": [[11.592, 0.0, 0.0], [0.0, 11.592, 0.0], [0.0, 0.0, 32.262]], "sites_fractional": [["Ge", 0.9456, 0.9595, 0.4657], ["Ge", 0.2584, 0.2886, 0.4498], ["Ge", 0.0403, 0.5177, 0.4567], ["Ge", 0.2267, 0.7381, 0.4551], ["Ge", 0.5252, 0.0212, 0.4558], ["Ge", 0.7121, 0.2347, 0.444], ["Ge", 0.5526, 0.5394, 0.4506], ["Ge", 0.7494, 0.7566, 0.4437], ["Ge", 0.1244, 0.3845, 0.404], ["Sn", 0.3659, 0.1219, 0.4111], ["Ge", 0.105, 0.8713, 0.4136], ["Sn", 0.3799, 0.6318, 0.4098], ["Ge", 0.6148, 0.3791, 0.4025], ["Sn", 0.8762, 0.1172, 0.4102], ["Ge", 0.62, 0.8822, 0.4051], ["Sn", 0.8834, 0.6147, 0.4072], ["Ge", 0.0025, 0.2528, 0.3612], ["Ge", 0.2371, 0.9901, 0.3634], ["Ge", 0.0043, 0.7523, 0.3602], ["Ge", 0.2532, 0.5013, 0.3598], ["Ge", 0.4929, 0.2503, 0.3598], ["Ge", 0.748, 0.9976, 0.3593], ["Ge", 0.5019, 0.7572, 0.3592], ["Ge", 0.7477, 0.4921, 0.3591], ["Ge", 0.125, 0.125, 0.3159], ["Ge", 0.375, 0.375, 0.3159], ["Ge", 0.125, 0.625, 0.3159], ["Ge", 0.375, 0.875, 0.3159], ["Ge", 0.625, 0.125, 0.3159], ["Ge", 0.875, 0.375, 0.3159], ["Ge", 0.625, 0.625, 0.3159], ["Ge", 0.875, 0.875, 0.3159], ["Ge", 0.0041, 0.9959, 0.2725], ["Ge", 0.2459, 0.2541, 0.2725], ["Ge", 0.0041, 0.4959, 0.2725], ["Ge", 0.2459, 0.7541, 0.2725], ["Ge", 0.5041, 0.9959, 0.2725], ["Ge", 0.7459, 0.2541, 0.2725], ["Ge", 0.5041, 0.4959, 0.2725], ["Ge", 0.7459, 0.7541, 0.2725], ["Ge", 0.125, 0.375, 0.2261], ["Sn", 0.375, 0.125, 0.2261], ["Ge", 0.125, 0.875, 0.2261], ["Sn", 0.375, 0.625, 0.2261], ["Ge", 0.625, 0.375, 0.2261], ["Sn", 0.875, 0.125, 0.2261], ["Ge", 0.625, 0.875, 0.2261], ["Sn", 0.875, 0.625, 0.2261], ["Ge", 0.0041, 0.2541, 0.1797], ["Ge", 0.2459, 0.9959, 0.1797], ["Ge", 0.0041, 0.7541, 0.1797], ["Ge", 0.2459, 0.4959, 0.1797], ["Ge", 0.5041, 0.2541, 0.1797], ["Ge", 0.7459, 0.9959, 0.1797], ["Ge", 0.5041, 0.7541, 0.1797], ["Ge", 0.7459, 0.4959, 0.1797], ["Ge", 0.125, 0.125, 0.1362], ["Ge", 0.375, 0.375, 0.1362], ["Ge", 0.125, 0.625, 0.1362], ["Ge", 0.375, 0.875, 0.1362], ["Ge", 0.625, 0.125, 0.1362], ["Ge", 0.875, 0.375, 0.1362], ["Ge", 0.625, 0.625, 0.1362], ["Ge", 0.875, 0.875, 0.1362], ["Ge", 0.0082, 0.9933, 0.0899], ["Ge", 0.2411, 0.26, 0.0899], ["Ge", 0.9973, 0.5028, 0.0908], ["Ge", 0.2519, 0.7454, 0.0939], ["Ge", 0.4965, 0.0067, 0.0946], ["Ge", 0.7578, 0.246, 0.0912], ["Ge", 0.5082, 0.4892, 0.0911], ["Ge", 0.7441, 0.7573, 0.0918], ["Ge", 0.1186, 0.3857, 0.043], ["Sn", 0.3734, 0.1314, 0.0431], ["Ge", 0.1353, 0.8636, 0.0473], ["Sn", 0.3773, 0.6185, 0.0446], ["Ge", 0.6386, 0.3693, 0.0459], ["Sn", 0.8871, 0.1226, 0.0383], ["Ge", 0.6189, 0.8878, 0.0516], ["Sn", 0.8676, 0.6311, 0.0407], ["Ge", 0.9883, 0.2862, 0.9926], ["Ge", 0.278, 0.9618, 0.003], ["Ge", 0.0297, 0.7365, 0.9983], ["Ge", 0.2258, 0.5196, 0.9948], ["Ge", 0.538, 0.2326, 0.0001], ["Ge", 0.7236, 0.0074, 0.0006], ["Ge", 0.4924, 0.7769, 0.0075], ["Ge", 0.7625, 0.4755, 0.9944], ["O", 0.0641, 0.2648, 0.9459], ["O", 0.8253, 0.7511, 0.6574], ["Ti", 0.4206, 0.8965, 0.7454], ["Y", 0.741, 0.8722, 0.6104], ["Ti", 0.4038, 0.8405, 0.538], ["O", 0.5748, 0.172, 0.6807], ["O", 0.4624, 0.2381, 0.7598], ["Ti", 0.5437, 0.5939, 0.6476], ["O", 0.4802, 0.5574, 0.8846], ["Ti", 0.1619, 0.9721, 0.7225], ["O", 0.5394, 0.8197, 0.8754], ["O", 0.3758, 0.6393, 0.6528], ["O", 0.3157, 0.0426, 0.7497], ["Y", 0.6337, 0.6067, 0.5445], ["O", 0.4826, 0.6147, 0.8042], ["O", 0.7593, 0.9251, 0.9572], ["O", 0.766, 0.2103, 0.9114], ["O", 0.1925, 0.9188, 0.6448], ["Ti", 0.7546, 0.5063, 0.7013], ["O", 0.3232, 0.7281, 0.579], ["Ti", 0.6152, 0.1718, 0.9112], ["O", 0.2669, 0.4756, 0.9444], ["Ti", 0.435, 0.1193, 0.7141], ["O", 0.8873, 0.2603, 0.5543], ["Ti", 0.5057, 0.9748, 0.8682], ["O", 0.8748, 0.3805, 0.9747], ["O", 0.7982, 0.7444, 0.8944], ["O", 0.7064, 0.5074, 0.945], ["O", 0.1323, 0.1169, 0.6976], ["O", 0.1857, 0.0976, 0.8705], ["Y", 0.7281, 0.0498, 0.743], ["Y", 0.2457, 0.4529, 0.8008], ["O", 0.4207, 0.8741, 0.801], ["O", 0.2121, 0.8156, 0.8251], ["O", 0.9068, 0.9727, 0.8864], ["O", 0.4993, 0.5621, 0.5915], ["O", 0.138, 0.6234, 0.4758], ["O", 0.6645, 0.0387, 0.5919], ["Ti", 0.1269, 0.2375, 0.8937], ["O", 0.3167, 0.4634, 0.5536], ["Ti", 0.8385, 0.6309, 0.6221], ["O", 0.4823, 0.7785, 0.7179], ["O", 0.7701, 0.3358, 0.4798], ["O", 0.6322, 0.1202, 0.9784], ["Y", 0.2483, 0.1089, 0.6392], ["O", 0.1019, 0.9825, 0.7745], ["O", 0.3738, 0.393, 0.4524], ["Ti", 0.4896, 0.273, 0.6427], ["O", 0.629, 0.2604, 0.612], ["O", 0.886, 0.5031, 0.6651], ["Y", 0.0295, 0.8177, 0.6478], ["O", 0.4721, 0.0682, 0.916], ["O", 0.4754, 0.9803, 0.5055], ["O", 0.543, 0.0037, 0.741], ["Y", 0.1484, 0.3594, 0.566], ["Ti", 0.9923, 0.371, 0.8303], ["O", 0.6109, 0.3958, 0.791], ["O", 0.0344, 0.6899, 0.8707], ["O", 0.801, 0.6302, 0.7321], ["O", 0.9923, 0.2245, 0.8632], ["O", 0.5986, 0.5782, 0.7042], ["Y", 0.3852, 0.7328, 0.8464], ["O", 0.9996, 0.5243, 0.8093], ["O", 0.6964, 0.5425, 0.8554], ["O", 0.7667, 0.7047, 0.5788], ["O", 0.9926, 0.6439, 0.6141], ["O", 0.7813, 0.4696, 0.5564], ["Ti", 0.1198, 0.6977, 0.8211], ["O", 0.3969, 0.0052, 0.6753], ["O", 0.8744, 0.0174, 0.793], ["Ti", 0.9433, 0.8952, 0.7661], ["O", 0.4065, 0.946, 0.5826], ["O", 0.7002, 0.5286, 0.6372], ["Y", 0.7717, 0.3924, 0.8938], ["Y", 0.9652, 0.0916, 0.5766], ["O", 0.9215, 0.9306, 0.6075], ["Ti", 0.3051, 0.0679, 0.9112], ["Ti", 0.7639, 0.3213, 0.7657], ["Y", 0.2608, 0.0009, 0.8161], ["O", 0.3437, 0.9386, 0.8765], ["O", 0.2031, 0.501, 0.6186], ["O", 0.9786, 0.0187, 0.5132], ["Ti", 0.0625, 0.5073, 0.6468], ["O", 0.8445, 0.2038, 0.7387], ["O", 0.8397, 0.1783, 0.6353], ["Y", 0.6266, 0.668, 0.9099], ["O", 0.1515, 0.3783, 0.8661], ["Ti", 0.8626, 0.3795, 0.5212], ["Y", 0.4038, 0.3812, 0.9044], ["Y", 0.8344, 0.1122, 0.8503], ["Y", 0.87, 0.6351, 0.8437], ["O", 0.8338, 0.8516, 0.4761], ["Ti", 0.3964, 0.3842, 0.5112], ["O", 0.363, 0.2322, 0.6834], ["O", 0.5224, 0.2926, 0.9502], ["O", 0.9371, 0.472, 0.8823], ["O", 0.5798, 0.29, 0.8738], ["O", 0.0065, 0.4406, 0.5039], ["Y", 0.0258, 0.2635, 0.7256], ["O", 0.2671, 0.8405, 0.7228], ["O", 0.0904, 0.3252, 0.786], ["O", 0.685, 0.366, 0.7151], ["O", 0.0018, 0.4047, 0.6071], ["O", 0.8715, 0.4252, 0.7456], ["O", 0.5841, 0.7497, 0.642], ["Y", 0.3779, 0.8422, 0.6408], ["O", 0.1278, 0.1817, 0.592], ["O", 0.2919, 0.2301, 0.9147], ["Ti", 0.6955, 0.1184, 0.6408], ["O", 0.9891, 0.8162, 0.9551], ["O", 0.6746, 0.1792, 0.7949], ["Y", 0.8102, 0.3573, 0.6138], ["O", 0.2937, 0.8085, 0.4966], ["O", 0.8374, 0.3289, 0.8227], ["O", 0.4503, 0.1037, 0.8307], ["O", 0.666, 0.6428, 0.472], ["O", 0.651, 0.0512, 0.8729], ["O", 0.1146, 0.6198, 0.9739], ["O", 0.078, 0.4224, 0.6962], ["O", 0.521, 0.4953, 0.5022], ["O", 0.7963, 0.8716, 0.7441], ["Y", 0.9915, 0.5766, 0.7396], ["O", 0.2332, 0.5963, 0.8499], ["Y", 0.6755, 0.7684, 0.7075], ["Ti", 0.3365, 0.5811, 0.5958], ["O", 0.4847, 0.4227, 0.6589], ["O", 0.3839, 0.8652, 0.9835], ["Y", 0.4965, 0.4109, 0.7293], ["O", 0.6317, 0.1263, 0.472], ["O", 0.9699, 0.7529, 0.7925], ["O", 0.413, 0.3838, 0.8323], ["O", 0.7141, 0.9826, 0.6713], ["O", 0.2249, 0.0168, 0.9557], ["Ti", 0.5435, 0.5012, 0.8316], ["Ti", 0.5284, 0.2333, 0.8111], ["O", 0.3358, 0.487, 0.7437], ["O", 0.2341, 0.3004, 0.5043], ["O", 0.0175, 0.8919, 0.7122], ["O", 0.4729, 0.2619, 0.5235], ["Ti", 0.8687, 0.8658, 0.9212], ["O", 0.1653, 0.6206, 0.7708], ["O", 0.5738, 0.7152, 0.9693], ["Y", 0.1101, 0.5436, 0.9023], ["Y", 0.2747, 0.6468, 0.7149], ["Y", 0.5083, 0.1067, 0.5592], ["O", 0.5322, 0.7647, 0.5374], ["O", 0.099, 0.6482, 0.6854], ["O", 0.3974, 0.197, 0.6047]]}, "definitions": "The barrier for holes is the channel's valence edge less the insulator's, and that for electrons is the insulator's conduction edge less the channel's. By our own rule, the glass's valence edge passes over one filled level for every 20 anions, which in oxides usually puts it 0.2 to 0.7 eV under the highest, and with nitrogen can put it further. Its conduction edge passes over up to as many empty levels that are spread over fewer than ten atoms.", "notes_on_the_results": {"caveats": ["The channel has next to no gap in this calculation, and any that the real one has would lower the barrier for electrons."]}, "run_times": ["r²SCAN and HSE06 on the channel's crystal in our DFT code (8 atoms): 55 s on 16 vCPUs (Intel Xeon).", "melt, quench and vibrations of the glass with PET-MAD, 6 runs (99 atoms): 2,020 to 2,360 s each on 4 vCPUs (AMD EPYC).", "r²SCAN relaxation of the glass in our DFT code, 6 runs (99 atoms): 101 to 805 s each on 16 vCPUs (AMD EPYC, Intel Xeon).", "levels of the glass in our DFT code, once with HSE06 and twice with dielectric-dependent PBE0, 6 runs (99 atoms): 215 to 1,195 s each on 16 vCPUs (AMD EPYC, Intel Xeon).", "melt and quench of the insulator on the channel with PET-MAD, 10 runs (236 atoms): 1,114 to 2,217 s each on 16 vCPUs (AMD EPYC).", "r²SCAN relaxation of the stack in our DFT code, 10 runs (236 atoms): 266 to 1,112 s each on 16 vCPUs (AMD EPYC, Intel Xeon)."]}